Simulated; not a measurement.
{"formula": "AlTe", "space_group": "C2/m", "property": "spin–orbit splittings at the band edges", "method": {"name": "r²SCAN with spin–orbit coupling", "program": "dft", "known_error": "In our tests on 11 semiconductors with no atom heavier than tellurium, r²SCAN's split-off energies were typically 5% under the measured ones (in Carrier and Wei, arXiv:cond-mat/0403409), while its gaps are usually too narrow, and its spin splittings have had only one test against measurement (Sakano et al., arXiv:1205.3005)."}, "notes": ["The bands, and so the gap, were made self-consistent with spin–orbit coupling, with no atom moved.", "The crystal has an inversion, which with time reversal keeps every level twofold, so no band's spins are split.", "Coordinates of k are in the reciprocal axes of the conventional cell.", "The remaining notes are on the crystal's structure and ground state.", "The gap in r²SCAN+rVV10 is typically 20 to 30% too narrow, by our tests."], "structure": {"cell": {"a": 17.989, "b": 4.093, "c": 10.701, "beta": 106.44}, "sites": [["Al", "4i", 0.0656, 0, 0.0864], ["Al", "4i", 0.255, 0, 0.6962], ["Al", "4i", 0.3592, 0, 0.5782], ["Te", "4i", 0.0451, 0, 0.3265], ["Te", "4i", 0.3432, 0, 0.3234], ["Te", "4i", 0.344, 0, 0.9431]], "relaxed_in": "r²SCAN+rVV10", "starting_structure": "a calculated one from the Alexandria database"}, "values": {"r²SCAN_gap_without_the_coupling_eV": 1.82, "r²SCAN_gap_with_the_coupling_eV": 1.74, "valence_top_at": "near k = (0.75, 0, 0.08)", "conduction_bottom_at": "near k = (0.01, 0.36, 0.49)", "valence_spin_splitting_meV": 0, "valence_spin_splitting_coefficient_α_eV_Å": 0, "conduction_spin_splitting_meV": 0, "conduction_spin_splitting_coefficient_α_eV_Å": 0}, "ground_state": {"method": "r²SCAN+rVV10", "program": "dft", "energy_above_hull_meV_per_atom": 3, "magnetic_order": "none"}, "notes_on_the_results": {"notes": ["Without the coupling, neither edge is a threefold level that lies clear of the other bands, so no split-off energy is given.", "The remaining notes are on the crystal's structure and ground state.", "An estimate puts this formula's other structure higher. It rests on a stored DFT result in the DFT code's r²SCAN, shifted by a fit to the scale of the DFT code's r²SCAN+rVV10. Only the shift depends on a structure that a learned potential relaxed."]}, "run_times": {"this_property": ["r²SCAN single point, 2 runs (12 atoms): 12 s (36 k-points) and 24 s (120 k-points) on 4 vCPUs (AMD EPYC).", "r²SCAN single point with band energies, 2 runs (12 atoms, 36 k-points): 11 s (bands at 50 k-points) and 13 s (bands at 64 k-points) on 16 vCPUs (AMD EPYC).", "r²SCAN single point with band energies, 4 runs (12 atoms, 36 k-points, bands at 15 k-points): 12 to 16 s each on 4 vCPUs (AMD EPYC), summing to 58 s.", "r²SCAN+SOC single point with band energies (12 atoms, 36 k-points, with a search for the band edges over many further k-points): 19 s on 16 vCPUs (AMD EPYC).", "Together these used 18 vCPU-minutes."]}}